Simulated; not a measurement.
{"formula": "CuPtAsS2", "space_group": "Cmc2_1", "property": "Seebeck coefficient against doping and temperature", "of": {"carriers": "holes"}, "method": {"name": "Boltzmann equation at a constant relaxation time, on r²SCAN's bands with spin–orbit coupling", "program": "The DFT code and BoltzTraP2 26.3.1", "known_error": "In our tests on six undoped semimetals at 300 K, it had the wrong sign in four, and missed the measured coefficients by 9 to 177 μV/K. In later tests with the DFT code on ScAs and WSi₂, whose bands overlap by over 1 eV, it had the right signs, and missed their small coefficients by up to 7 μV/K. Our only test on a doped crystal whose bands overlap by over 0.1 eV in r²SCAN was Cu₃SbSe₄, which is really a semiconductor, and there it missed measured coefficients by up to 340 μV/K."}, "notes": ["BoltzTraP2 interpolated the bands from 528 k-points that symmetry leaves distinct, and misses further points near the edges by about 1 meV.", "Each mass is that of one parabolic band with as many holes and the same conductivity or Seebeck coefficient. Those are of the holes alone, and count the undoped crystal's own among them.", "The values without an axis are for grains of all orientations side by side.", "While one sign of carrier conducts, the coefficient depends on how the relaxation time changes with energy, and not on its length. The second set of values has scattering in proportion to the density of states, which in doped crystals missed measurements by more, nearly always falling short, and sometimes had the wrong sign. Among undoped semimetals it had the measured sign in CoSi, NbP, NbAs, TaAs and ScAs, but on r²SCAN's bands not in Fe₂VAl.", "Doping only moves the Fermi level in the static crystal's bands, which is crude at 10²¹ per cm³. Phonon drag and polarons are left out, and whether the crystal can be so doped or so heated isn't calculated.", "The remaining notes are on the crystal's structure and ground state.", "r²SCAN puts Cu's and Ag's filled d levels too high, so such a compound's gap is typically 0.6 to 1.1 eV too narrow, and can close."], "caution": "Some of these results are doubtful; see the notes after them.", "structure": {"cell": {"a": 3.767, "b": 15.825, "c": 5.871}, "sites": [["Cu", "4a", 0, 0.0515, 0], ["Pt", "4a", 0, 0.3236, -0.013], ["As", "4a", 0, 0.2672, 0.5964], ["S", "4a", 0, 0.0822, 0.3752], ["S", "4a", 0, 0.383, 0.3662]], "relaxed_in": "r²SCAN", "starting_structure": "a measured one from the Crystallography Open Database"}, "values": {"net_doping_per_cm3": [1e+18, 1e+19, 1e+20, 1e+21], "seebeck_coefficient_microvolt_per_K": {"300 K": [-28, -21, 40, 34], "600 K": [-40, -35, 22, 75], "900 K": [-42, -38, -4, 102]}, "seebeck_coefficient_with_scattering_by_density_of_states_microvolt_per_K": {"300 K": [7, 11, 31, -39], "600 K": [18, 19, 22, -45], "900 K": [14, 14, 11, -33]}, "seebeck_coefficient_by_axis_microvolt_per_K": {"a": {"300 K": [6, 13, 52, 18], "600 K": [-7, -2, 44, 52], "900 K": [-24, -21, 9, 80]}, "b": {"300 K": [-58, -51, 26, 49], "600 K": [-80, -75, -6, 92], "900 K": [-71, -68, -29, 113]}, "c": {"300 K": [-56, -52, 19, 46], "600 K": [-62, -57, 0, 96], "900 K": [-45, -41, -5, 128]}}, "conductivity_over_relaxation_time_1e18_per_ohm_m_s": {"300 K": [5.3, 5.2, 6.0, 23], "600 K": [7.9, 7.8, 7.9, 22], "900 K": [12, 12, 11, 21]}, "conductivity_over_relaxation_time_by_axis_1e18_per_ohm_m_s": {"a": {"300 K": [7.3, 7.4, 10, 31], "600 K": [11, 11, 13, 31], "900 K": [17, 17, 17, 30]}, "b": {"300 K": [3.9, 3.7, 3.6, 19], "600 K": [5.9, 5.8, 5.3, 18], "900 K": [9.0, 8.9, 8.5, 17]}, "c": {"300 K": [4.7, 4.5, 4.0, 18], "600 K": [6.4, 6.3, 5.8, 18], "900 K": [9.1, 9.0, 8.8, 18]}}, "undoped_seebeck_coefficient_microvolt_per_K": {"300 K": -29, "600 K": -41, "900 K": -42}, "undoped_seebeck_coefficient_with_scattering_by_density_of_states_microvolt_per_K": {"300 K": 7, "600 K": 18, "900 K": 14}, "undoped_seebeck_coefficient_by_axis_microvolt_per_K": {"a": {"300 K": 5, "600 K": -8, "900 K": -24}, "b": {"300 K": -58, "600 K": -81, "900 K": -71}, "c": {"300 K": -56, "600 K": -63, "900 K": -45}}, "undoped_conductivity_over_relaxation_time_1e18_per_ohm_m_s": {"300 K": 5.3, "600 K": 7.9, "900 K": 12}, "undoped_conductivity_over_relaxation_time_by_axis_1e18_per_ohm_m_s": {"a": {"300 K": 7.3, "600 K": 11, "900 K": 17}, "b": {"300 K": 3.9, "600 K": 5.9, "900 K": 9.0}, "c": {"300 K": 4.8, "600 K": 6.4, "900 K": 9.1}}, "undoped_carriers_of_each_sign_per_cm3": {"300 K": 4.2e+19, "600 K": 8.1e+19, "900 K": 1.7e+20}, "fermi_level_below_the_valence_band_top_eV": {"300 K": [0.07, 0.07, 0.13, 0.39], "600 K": [0.08, 0.09, 0.13, 0.36], "900 K": [0.1, 0.11, 0.13, 0.32]}, "conductivity_mass_in_electron_masses": {"300 K": [0.52, 0.53, 0.56, 1.2], "600 K": [0.61, 0.62, 0.66, 1.3], "900 K": [0.83, 0.83, 0.87, 1.4]}, "seebeck_mass_in_electron_masses": {"300 K": [0.56, 0.56, 0.56, 1.1], "600 K": [0.59, 0.59, 0.61, 1.3], "900 K": [0.78, 0.78, 0.82, 1.4]}, "highest_power_factor_over_relaxation_time_1e10_W_per_m_K2_s": {"300 K": 2.7, "600 K": 12, "900 K": 22}, "doping_at_that_power_factor_per_cm3": {"300 K": 1e+21, "600 K": 1e+21, "900 K": 1e+21}, "seebeck_coefficient_at_that_power_factor_microvolt_per_K": {"300 K": 34, "600 K": 75, "900 K": 102}, "overlap_of_these_bands_eV": 0.13}, "ground_state": {"method": "r²SCAN", "program": "dft", "energy_above_hull_meV_per_atom": 0, "magnetic_order": "none"}, "notes_on_the_results": {"notes": ["The undoped crystal's own electrons and holes change the coefficient by 10 μV/K or more up to 10²⁰ per cm³ at 300 K, up to 10²⁰ at 600 K and up to 10²¹ at 900 K, and the second set's often at heavier doping and lower temperature too. Those values, of which some even have their sign reversed, hang on the overlap, and on giving electrons and holes the same relaxation time. r²SCAN can close a real gap. HSE06 gives these bands a gap of 0.43 eV.", "The bands have an overlap of 0.13 eV, against an overlap of 0.13 eV without spin–orbit coupling. A narrow gap or an overlap can change much with the method, and these results with it.", "Within 0.3 eV of their top, the valence bands have maxima at the zone-boundary point k = (0, 1, 0) (one valley). Here k is in the reciprocal axes of the conventional cell. Valleys with a barrier of under 15 meV between them count as one.", "If the real crystal has a gap, even HSE06 may leave it too narrow or closed, since the structure was relaxed without one, which can move the bonds that set it.", "The undoped values hang on the overlap, and the coefficient above all on the assumption that electrons and holes have the same relaxation time. At 300, 600 and 900 K the two sets disagree even in its sign, so the bands alone don't settle it.", "The highest power factor is sought among the dopings of 10¹⁷ to 10²¹ per cm³ that give the coefficient the carriers' own sign, and leave the Fermi level within 0.5 eV of the overlap. At 300, 600 and 900 K it is still rising at one of those limits. At 300 and 600 K its coefficient is under 100 μV/K in size, so the carriers' own conduction of heat would leave a poor thermoelectric."]}, "run_times": {"this_property": ["r²SCAN+SOC single point with band energies, 4 runs (10 atoms, 360 k-points): from 47 s (bands at 30 k-points) to 1.8 min (bands at 244 k-points) on 16 vCPUs (AMD EPYC), summing to 5.2 min.", "BoltzTraP2, band interpolation and Boltzmann transport (10 atoms, 16 bands, 528 irreducible k-points): 18 s on 4 vCPUs (Intel Xeon).", "BoltzTraP2, band interpolation and search for valleys (10 atoms, 16 bands, 528 irreducible k-points): 13 s on 4 vCPUs (Intel Xeon).", "Together these used 86 vCPU-minutes."]}}